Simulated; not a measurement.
{"film": "amorphous InGaZnO₄", "defect": "one added H", "method": "Plane-wave PAW DFT in VASP 6.6.1, with the potentials In_d, Ga_d_GW, Zn, O and H, at 450 eV, in a periodic amorphous cell of about 72 metal atoms, made self-consistent at the one k-point (¼, ¼, ¼). Each run begins with a rough one in PBEsol, which in a charged cell gives a BRMIX warning, as it starts from neutral atoms. Every run is a single point at a structure that r²SCAN relaxed in our DFT code, in a cell that a learned potential had quenched. A defect's structure is a minimum from a search about one site. It needn't be the lowest there, nor its charge the stable one. The cell has one defect for about 100 O, and a uniform background cancels any charge. Its O are matched to the perfect film's by the least movement, which also names any vacant site, and a distance from the defect is from the nearest of that site and its H. r²SCAN and LAK are meta-GGAs, and HSE06 is a screened hybrid. A quadrupole coupling, as NMR sees it, is C_Q = eQV_zz/h, where V_zz is the largest principal value in size of the electric field gradient at the nucleus, with the atoms at rest and no spin. η is that tensor's asymmetry, from 0 to 1, and near 1 the sign of C_Q means little. Q is 2.85783 for ²H, −25.58 for ¹⁷O, 772 for ¹¹⁵In, 107 for ⁷¹Ga and 122 for ⁶⁷Zn, in mb (Pyykkö, Mol. Phys. 116, 1328, 2018), the last good to 8%. The cores are frozen, so their polarisation is left out. The atoms described are any H, any hydroxyl's O, the nearest metal to any H on metal and, where electrons are trapped, the nearby metal or pair of metals whose spheres gain most s electrons in r²SCAN. Beside an H, those must also match the metals that hold the electrons in our DFT code. If that leaves no O or no metal, the most changed one is added, which is that within 4 Å whose 1s level the defect moves most, up or down. In, Ga and Zn count as bonded to O within 2.65, 2.35 and 2.5 Å, and to H within 2.45, 2.2 and 2.25, and H to O within 1.3.", "film's_making": "The film is modelled by 8 cubic, periodic and stoichiometric cells of 168 atoms, with no surface and no hydrogen of their own. A learned potential cooled each from a melt, at 10 K/ps from 1,900 to 700 K, at no pressure. r²SCAN relaxed the cells to zero pressure, though a cube keeps a shear stress of about 1 GPa, and aged them: it put a vacancy (neutral, and +2) or a proton at each O, or a hydride beside each metal atom, relaxed, undid that and relaxed again, and kept any form that was over 0.04 eV lower with no O–O or metal–metal bond. A wider search can still find lower ones. A sputtered or ALD film isn't made so, and its structure may differ.", "known_errors": "Against PySCF's r²SCAN with all electrons in 11 small molecules, the gradients at In, Ga and Zn were on average 10 to 12% too small with the usual potentials, and 2 to 4% with semicore ones, which free the next s and p shells. With either they were about 4% too small at O, and 3% too large at H. In four cells of amorphous InGaZnO₄, semicore potentials raised In's by 10%, Ga's by 9% and Zn's by 4%. No value here is corrected for that. In five defects' cells with the usual potentials, a cutoff of 600 eV or four k-points moved an element's in r²SCAN by under 1% on average. No larger cell was tried, and no second code has repeated a film.", "lab_check": "Against seven measured couplings of Zn, Ga and O in crystalline oxides and hydroxides, r²SCAN's median miss was 20%, which misses our bar of 15%, LAK's 20% and HSE06's 18%. r²SCAN's were 20 to 26% too small at three Ga, 43% at the one Zn, and up to 17% too large at three O. With semicore potentials, which we tried afterwards, its median miss was 18%. We found none at In or H, or in a film.", "series": "Quadrupole couplings: added H atoms in amorphous InGaZnO₄", "cell": {"name": "cell 8, site 155", "atoms_with_no_defect": "In24 Ga24 Zn24 O96", "side_Å": 12.92, "film's_density_g/cm³": 5.84}, "charge": "−1", "hydrogen_is": "a hydroxyl", "atoms_within_4_Å_of_the_defect_or_described_below,_by_their_numbers_in_this_cell,_xyz_in_Å": "H 168: 0.00 0.00 0.00; O 115: -0.95 -0.15 -0.25; O 96: 1.37 0.21 1.09; Zn 64: -0.03 0.91 2.18; Zn 56: -1.58 -1.44 1.06; Zn 69: -1.63 1.60 -0.76; O 133: -0.88 2.46 0.93; Zn 65: 1.98 -1.58 1.37; O 108: 0.19 -2.62 1.30; Zn 67: 2.86 0.85 0.12; In 16: -1.14 -1.29 -2.53; O 145: -1.20 -0.56 2.82; O 150: 2.50 0.67 -1.80; O 155: 2.33 -2.07 -0.70; O 101: -0.71 2.31 -2.23; In 21: 1.84 -1.14 -2.66; In 8: 0.55 -3.33 -0.66; O 83: -2.62 -2.10 -1.39", "about_this_form": ["Its H is bonded as at charge +1, and metals nearby trap the two further electrons. Except in Ga-rich films with no In, such forms nearly always lie over their site's form at +1 in HSE06, even with the Fermi level at the conduction edge.", "The film doesn't go back once this defect is undone, so its changes include a lasting rearrangement."], "nuclei": [{"nucleus": "²H of atom 168", "is": "a hydroxyl's H", "neighbours_(and_how_many_O_each_metal_has)": "nearest O at 0.995 and 1.76 Å; its O has Zn at 1.94 Å (4 O), Zn at 1.95 Å (4 O), In at 2.56 Å (4 O)", "C_Q_MHz": {"r²SCAN": 0.205, "LAK": 0.203, "HSE06": 0.205}, "η": {"r²SCAN": 0.03, "LAK": 0.03, "HSE06": 0.03}}, {"nucleus": "¹⁷O of atom 115", "is": "a hydroxyl's O", "neighbours_(and_how_many_O_each_metal_has)": "Zn at 1.94 Å (4 O), Zn at 1.95 Å (4 O), In at 2.56 Å (4 O); H at 0.995 Å", "from_the_defect_Å": 1.0, "in_the_perfect_film": "Zn at 2.02 Å (5 O), In at 2.12 Å (6 O), In at 2.12 Å (5 O), In at 2.34 Å (6 O)", "moved_from_there_Å": 1.9, "in_the_perfect_film_in_r²SCAN": {"C_Q_MHz": -1.91, "η": 0.48}, "C_Q_MHz": {"r²SCAN": 4.83, "LAK": -5.07, "HSE06": 4.96}, "η": {"r²SCAN": 0.94, "LAK": 0.96, "HSE06": 0.92}}, {"nucleus": "¹¹⁵In of atom 16", "is": "a metal with a share of the trapped electrons", "neighbours": "O at 2.03, 2.13, 2.44 and 2.56 Å; nearest metal In at 2.98 Å", "from_the_defect_Å": 3.06, "in_the_perfect_film": "O at 2.11, 2.12, 2.12, 2.12 and 2.28 Å; nearest metal Ga at 2.95 Å", "moved_from_there_Å": 0.71, "s_electrons_gained_in_r²SCAN": 0.21, "in_the_perfect_film_in_r²SCAN": {"C_Q_MHz": 233, "η": 0.88}, "C_Q_MHz": {"r²SCAN": -409, "LAK": -421, "HSE06": -437}, "η": {"r²SCAN": 0.95, "LAK": 0.92, "HSE06": 0.93}}], "other_atoms_within_4_Å": {"columns": "the atom (and its neighbours), its distance from the defect in Å, C_Q in MHz in the perfect film in r²SCAN, the same here in r²SCAN, LAK and HSE06, and η here in r²SCAN", "rows": ["O 96 (Zn3, was Zn4) 1.76 3.42 3.74 3.44 3.91 0.87", "Zn 64 (4 O) 2.36 21.3 -19.9 -20.2 -20.6 0.94", "Zn 56 (4 O) 2.38 18.6 -25.9 -26.1 -26.9 0.66", "Zn 69 (4 O, was 5 O) 2.41 30.7 -16.3 -16.4 -16.8 0.95", "O 133 (GaZn3) 2.77 3.43 3.10 2.96 3.19 0.72", "Zn 65 (5 O) 2.88 -14.7 -16.5 -16.7 -17.3 0.15", "O 108 (In2Zn2) 2.93 3.76 -3.72 -3.42 -4.02 0.94", "Zn 67 (4 O) 2.99 -14.0 25.4 25.9 25.9 0.13", "O 145 (InGaZn2) 3.12 -3.32 -3.72 -3.51 -3.88 0.78", "O 150 (InGaZn, was InGaZn2) 3.15 3.81 4.90 4.49 5.08 0.22", "O 155 (In3Zn) 3.19 -3.03 2.86 2.73 2.95 0.98", "O 101 (GaZn2) 3.29 6.32 4.61 -4.27 4.82 0.96", "In 21 (5 O, was 6 O) 3.43 126 -121 -115 -126 0.90", "In 8 (5 O, was 6 O) 3.43 140 272 267 287 0.27", "O 83 (InGaZn) 3.63 4.37 -4.30 -3.98 -4.49 0.84"]}, "run_times": ["r²SCAN ground state, with core levels and field gradients, in VASP, 2 runs (168 to 169 atoms): 492 to 736 s each on 16 vCPUs (AMD EPYC).", "LAK ground state, with core levels and field gradients, in VASP (169 atoms): 706 s on 16 vCPUs (Intel Xeon).", "HSE06 ground state, with core levels and field gradients, in VASP (169 atoms): 2,379 s on 16 vCPUs (AMD EPYC)."]}